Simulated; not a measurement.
{"formula": "Mn2GaAl", "space_group": "P4/mmm", "property": "altermagnetism and spin splitting", "method": {"name": "r²SCAN", "program": "dft", "known_error": "Its classing of a given order agreed with a second analysis for all 137 antiferromagnets in our tests, so it is as sure as the calculated order and structure."}, "notes": ["The remaining notes are on the crystal's structure and ground state.", "r²SCAN can give a metal moments that are too large, or that the real one lacks, and can choose the wrong order.", "r²SCAN's large moments on Mn made several metals' volumes over 5% too large in our tests."], "caution": "The crystal's structure or ground state is in some doubt; see the notes after the results.", "structure": {"cell": {"a": 3.915, "c": 3.646}, "sites": [["Mn", "2e", 0, 0.5, 0.5], ["Ga", "1a", 0, 0, 0], ["Al", "1c", 0.5, 0.5, 0]], "relaxed_in": "r²SCAN", "starting_structure": "a calculated one from the Alexandria database"}, "values": {"is_altermagnet": false, "largest_spin_moment_within_a_sphere_μB": 3.3, "best_other_order_less_best_altermagnet_meV_per_magnetic_atom": -46}, "ground_state": {"method": "r²SCAN", "program": "dft", "energy_above_hull_meV_per_atom": 0, "magnetic_order": "antiferromagnetic"}, "notes_on_the_results": {"notes": ["In the calculated order, spins are parallel out to 2.77 Å, and opposed in all of the Mn–Mn pairs at 3.65 Å and in none at 3.92 Å. The real crystal's pattern can be another.", "It isn't an altermagnet, since a translation takes one spin's atoms to the other's, which makes the two spins' bands the same at every k-point. Of the orders that were searched, the best altermagnet lies 46 meV per Mn higher. That compares the best order of each sort on the structure and k-points of the search's rougher runs, and so leaves out what each gains by relaxing.", "The remaining notes are on the crystal's structure and ground state.", "Against the structure on which the magnetic orders were first compared, the lowest one's relaxation strains the crystal by up to 2.9%."]}}